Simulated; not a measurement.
{"film": "hydrogenated amorphous silicon carbide (SiC:H) with 42% H", "gas": "Kr", "method": "Plane-wave PAW DFT in VASP 6.6.1, at Γ, in fixed periodic cells with one neutral molecule or atom of the gas. The learned potential PET-MAD-S 1.6, with D3, proposed the sites and paths, and chose the optimiser's steps. Any structure here was then relaxed on r²SCAN+rVV10's own forces, with a cutoff of 400 eV and VASP's standard PAW datasets for most non-metals. Those settings also gave the vibrations, and leave multiple bonds such as N₂'s about 1% too long. Energies are single points at those structures, with more accurate datasets and a cutoff of 600 eV, in r²SCAN+rVV10, rev-vdW-DF2, PBE0-D3(BJ) and r²SCAN. The last lacks long-range dispersion, and any of them may prefer another site or path than the first's. Spin is assumed to be absent. Energies have no zero-point or thermal term, unless they say so.", "cells": "The film is modelled by 5 periodic cells, with no surface, which were chosen from 12 for a low energy and a wide gap. Each was built from chosen groups, with no dangling bond, by Wooten, Winer and Weaire's bond switching on our own rough springs, at a chosen 1.95 g/cm³, so its chemistry is assumed, and a deposited film has more defects. The learned potential PET-MAD-S 1.6 then relaxed each, with or without a brief anneal, and kept whichever of 70 or more local disturbances lowered it, and r²SCAN+rVV10 relaxed it to zero stress. This case tried 5 of them, with their atoms relaxed again in VASP.", "check_against_measurements": "This case has no verdict of its own. r²SCAN+rVV10's medians, with zero-point energy, were compared with measurements by marks that were set beforehand. For He, Ne, H₂, O₂, Ar and N₂ in plain, melt-quenched amorphous SiO₂ they're 0.07 eV from silica glass's heats of solution on average, and five bind too strongly. That passes the mark of 0.1 eV, but is 64% of their mean size, so it shows little more than that they're small. SiO₂ of ordinary density that was built by bond switching does the same.", "known_errors": "These are in r²SCAN+rVV10, with percentages of the values' mean size. A case's cells scatter by 0.12 eV (33%) on average, as a standard deviation, so a median of five is itself rough. In cells of 22 films, nearly all of light elements, eight k-points, relaxing at the final settings, or single points in a second code (our DFT code) each moved the value by at most 0.006 eV (under 2%) on average, as did eight copies of the cell with one molecule, in the learned potential. A harder search from another seed found a site more than 0.05 eV lower in 1 of 30 cells, by 0.38 eV (57% of that one).", "film_alone": {"atoms_in_a_cell": {"Si": 40, "C": 44, "H": 60}, "density_g_per_cm3": 1.96, "median_gap_at_Γ_eV": {"r²SCAN+rVV10": 3.07, "rev-vdW-DF2": 2.79, "PBE0-D3(BJ)": 4.47, "r²SCAN": 3.1}}, "definitions": "A cell's energy of solution is that of moving one molecule or atom from the vacuum to the lowest site found in that cell, and is negative where it binds. The gas has to stay whole, with no new covalent bond, though it may bind to a metal's ion, and H₂O, NH₃, HF and H₂ to any cation. The potential relaxed it from dozens of starts in each cell, and r²SCAN+rVV10 from the lowest few of those. A real film also has rare sites that cells so small lack, which could hold the first of a gas more tightly. The gas's vibrations are harmonic, with the film held. One whose force constant is negative or under 0.05 eV/Å² is listed as soft, and is raised to that wherever it's used. The film's strain energy is that of its atoms as they stand, with the gas taken away, minus the relaxed film's. Two of the film's atoms count as bonded up to 0.33 Å beyond their covalent radii's sum, but not a metal to a metal, Si or Ge, nor two cations that only share an edge. A bond is listed as broken or made only if their distance also changes by more than 0.5 Å.", "cells_with_a_value": 5, "median_energy_of_solution_eV": {"r²SCAN+rVV10": 0.2, "rev-vdW-DF2": 0.25, "PBE0-D3(BJ)": 0.14, "r²SCAN": 0.51}, "methods_with_dispersion_agree": {"on_the_sign": true, "spread_eV": 0.11, "as_a_percent_of_r²SCAN+rVV10's": 55}, "r²SCAN+rVV10's_median_with_the_gas's_zero-point_energy_eV": 0.22, "by_cell": {"cell 1": {"energy_above_the_free_gas_eV": {"r²SCAN+rVV10": 0.2, "rev-vdW-DF2": 0.25, "PBE0-D3(BJ)": 0.14, "r²SCAN": 0.54}, "r²SCAN+rVV10": {"zero-point_energy_above_the_free_gas's_eV": 0.02, "gas's_wavenumbers_per_cm": [70, 80, 130], "nearest_contacts_Å": "Kr···H 2.48, Kr···H 2.52, Kr···H 2.82, Kr···H 2.84, Kr···H 2.86, Kr···H 2.87", "gas's_Bader_charge": 0.0, "from_its_centre_to_the_untouched_film's_nearest_atom_Å": 2.23, "film's_largest_move_Å": "H 0.25", "film's_strain_energy_eV": 0.11, "film's_bonds_changed": "none", "film's_atoms_within_4_Å_of_that_centre": "H 0.11 1.12 -2.21; H -0.11 -2.31 1.01; H 1.67 1.55 1.67; H -0.66 -1.94 -1.97; H -0.06 2.85 0.13; H 2.30 -0.12 -1.70; H -0.15 1.86 2.25; H 2.51 -1.36 0.71; H -2.18 1.20 -1.84; H 2.82 1.18 -0.61; H -1.63 2.64 -0.58; H 0.79 -1.05 -2.88; C -1.10 -2.68 1.33; Si -1.58 -1.34 2.63; C -0.69 3.20 -0.70; H 1.61 -2.94 -0.09; C -2.81 -0.18 1.87; C 3.08 0.63 -1.52; Si 0.14 2.57 -2.36; C -0.01 -0.71 3.45; Si 1.83 -0.54 2.96; C 2.35 1.17 2.44; C 2.68 -1.67 1.75; C -0.93 -2.99 -1.85; Si -1.98 -3.09 -0.33; C -0.90 2.02 3.02; Si -2.59 1.60 2.33; C -3.31 -1.76 -0.90; C -2.54 0.85 -2.81"}}, "cell 2": {"energy_above_the_free_gas_eV": {"r²SCAN+rVV10": 0.65, "rev-vdW-DF2": 0.75, "PBE0-D3(BJ)": 0.55, "r²SCAN": 0.96}, "r²SCAN+rVV10": {"zero-point_energy_above_the_free_gas's_eV": 0.02, "gas's_wavenumbers_per_cm": [80, 90, 130], "nearest_contacts_Å": "Kr···H 2.37, Kr···H 2.60, Kr···H 2.65, Kr···H 2.66, Kr···H 2.70, Kr···H 2.79", "gas's_Bader_charge": 0.0, "from_its_centre_to_the_untouched_film's_nearest_atom_Å": 1.64, "film's_largest_move_Å": "H 1.17", "film's_strain_energy_eV": 0.38, "film's_bonds_changed": "none", "film's_atoms_within_4_Å_of_that_centre": "H -0.27 1.94 1.34; H 1.55 -1.61 -1.33; H 0.70 -0.59 -2.48; H -0.41 -1.88 1.84; H -2.40 -1.20 -0.21; H 1.71 2.19 -0.27; H 1.71 -0.56 2.23; C 1.60 -1.19 -2.34; C 0.35 -2.66 1.69; H -1.26 2.55 -1.41; H -1.81 1.00 -2.42; C -0.97 2.77 1.30; H -0.62 -3.10 -0.85; H -0.99 0.50 3.18; H -1.69 -0.69 -2.86; Si -2.06 2.69 -0.17; H 3.18 -1.19 -0.13; Si -3.27 -0.29 -1.00; Si 2.09 -1.94 1.92; H 0.96 1.31 -3.06; C -2.41 0.10 -2.64; C -3.38 1.36 -0.09; Si 2.56 2.39 -1.45; H 3.18 1.69 1.22; Si -0.03 -3.81 0.32; H -3.24 -0.26 2.02"}}, "cell 3": {"energy_above_the_free_gas_eV": {"r²SCAN+rVV10": -0.08, "rev-vdW-DF2": -0.05, "PBE0-D3(BJ)": -0.11, "r²SCAN": 0.2}, "r²SCAN+rVV10": {"zero-point_energy_above_the_free_gas's_eV": 0.01, "gas's_wavenumbers_per_cm": [30, 60, 110], "nearest_contacts_Å": "Kr···H 2.59, Kr···H 2.61, Kr···H 2.81, Kr···H 2.88, Kr···H 2.96, Kr···H 2.99", "gas's_Bader_charge": 0.0, "from_its_centre_to_the_untouched_film's_nearest_atom_Å": 2.44, "film's_largest_move_Å": "H 0.16", "film's_strain_energy_eV": 0.04, "film's_bonds_changed": "none", "film's_atoms_within_4_Å_of_that_centre": "H 0.85 2.27 -0.92; H -1.17 -2.33 0.05; H 1.00 -2.41 -1.05; H 0.74 -1.59 2.29; H 0.33 2.88 0.60; H -1.84 -1.77 -1.57; H -1.19 0.51 2.70; H -1.52 2.20 -1.46; H 2.50 0.20 1.91; H 2.89 1.09 -0.98; H -1.88 -0.36 -2.64; C 0.63 3.21 -0.41; H 0.55 -1.07 -3.24; H -3.44 0.46 -0.55; H -1.85 -2.20 2.17; C -2.31 -1.36 -2.46; H 2.59 -2.53 0.45; H 0.57 2.37 -2.79; H 1.77 2.62 1.98; C 1.62 -3.01 -1.73; Si -1.14 3.60 -1.07; Si 3.53 1.16 1.41; C 3.83 1.05 -0.42"}}, "cell 4": {"energy_above_the_free_gas_eV": {"r²SCAN+rVV10": -0.36, "rev-vdW-DF2": -0.37, "PBE0-D3(BJ)": -0.36, "r²SCAN": -0.07}, "r²SCAN+rVV10": {"zero-point_energy_above_the_free_gas's_eV": 0.01, "gas's_wavenumbers_per_cm": [30, 40, 60], "nearest_contacts_Å": "Kr···H 2.84, Kr···H 2.97, Kr···H 2.99, Kr···H 3.08, Kr···H 3.09, Kr···H 3.17", "gas's_Bader_charge": 0.0, "from_its_centre_to_the_untouched_film's_nearest_atom_Å": 2.82, "film's_largest_move_Å": "H 0.03", "film's_strain_energy_eV": 0.0, "film's_bonds_changed": "none", "film's_atoms_within_4_Å_of_that_centre": "H -1.74 2.21 0.45; H -1.77 -2.37 -0.29; H -1.13 -1.42 -2.38; H 1.57 2.51 -0.84; H -0.55 -2.45 1.79; H 2.25 -1.99 1.02; H 0.50 2.13 -2.34; H 0.57 0.43 3.21; H 3.03 -0.88 -0.98; H 3.14 0.32 1.29; H -2.07 0.97 -2.66; H 0.44 0.83 -3.49; H -2.97 0.70 2.02; H 1.37 2.90 1.82; H 0.18 -3.68 -0.57; C -1.83 3.29 0.43; H 3.13 1.55 -1.58; C 0.11 -2.90 2.55; C 0.26 1.90 -3.38; H 2.25 -0.11 -3.23; H -1.34 1.11 3.57; H 0.35 -0.88 -3.88"}}, "cell 5": {"energy_above_the_free_gas_eV": {"r²SCAN+rVV10": 0.22, "rev-vdW-DF2": 0.28, "PBE0-D3(BJ)": 0.15, "r²SCAN": 0.51}, "r²SCAN+rVV10": {"zero-point_energy_above_the_free_gas's_eV": 0.02, "gas's_wavenumbers_per_cm": [50, 80, 120], "nearest_contacts_Å": "Kr···H 2.40, Kr···H 2.43, Kr···H 2.57, Kr···H 2.59, Kr···H 2.64, Kr···H 2.92", "gas's_Bader_charge": 0.01, "from_its_centre_to_the_untouched_film's_nearest_atom_Å": 2.27, "film's_largest_move_Å": "H 0.29", "film's_strain_energy_eV": 0.1, "film's_bonds_changed": "none", "film's_atoms_within_4_Å_of_that_centre": "H 2.38 0.08 -0.33; H -0.81 -2.22 -0.54; H -2.41 -0.59 0.68; H 1.30 1.54 1.62; H -2.35 0.20 -1.18; H -0.55 0.63 2.79; H -1.60 1.65 -1.88; H 0.64 2.87 0.72; H -0.22 -1.34 2.71; H 2.25 -0.52 2.01; H -2.19 1.42 1.64; H 1.53 2.53 -1.20; C -2.40 0.92 -1.99; C 1.19 2.62 1.63; H 2.62 -0.13 -2.05; C 3.14 -0.12 -1.09; C -1.44 -3.09 -0.78; C -3.22 -1.30 0.86; H 2.76 -2.45 0.26; C -0.56 1.26 3.68"}}}, "run_times": ["r²SCAN+rVV10 relaxation and vibrations of the free gas, in VASP (1 atoms): 47 s on 16 vCPUs (AMD EPYC).", "single points in r²SCAN+rVV10, then rev-vdW-DF2, then r²SCAN, then PBE0-D3(BJ), in VASP, 16 runs (1 to 145 atoms): 177 to 1,477 s each on 16 vCPUs (AMD EPYC, Intel Xeon).", "r²SCAN+rVV10 relaxation of the film alone, in VASP, 11 runs (144 atoms): 176 to 610 s each on 16 vCPUs (AMD EPYC, Intel Xeon).", "the search for sites and paths with the learned potential PET-MAD-S 1.6, 5 runs (145 atoms): 1,921 to 3,735 s each on 16 vCPUs (AMD EPYC, Intel Xeon).", "r²SCAN+rVV10 relaxation of the gas at a site, in VASP, 12 runs (145 atoms): 128 to 373 s each on 16 vCPUs (AMD EPYC, Intel Xeon).", "r²SCAN+rVV10 search for the saddle at a top, in VASP, 8 runs (145 atoms): 317 to 445 s each on 16 vCPUs (AMD EPYC, Intel Xeon).", "r²SCAN+rVV10 relaxations from both sides of the highest top, in VASP, 5 runs (145 atoms): 1,149 to 2,047 s each on 16 vCPUs (AMD EPYC, Intel Xeon).", "single points in r²SCAN+rVV10, in VASP, 10 runs (144 atoms): 180 to 330 s each on 16 vCPUs (AMD EPYC, Intel Xeon).", "r²SCAN+rVV10 vibrations of the gas in the held film, in VASP, 10 runs (145 atoms): 259 to 516 s each on 16 vCPUs (AMD EPYC, Intel Xeon)."]}